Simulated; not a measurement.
{"formula": "BaCdPuO5", "space_group": "C2/c", "property": "Bader charges", "method": {"name": "r²SCAN+U (U = 1 eV on Pu), with Bader's analysis of the density", "program": "our DFT code", "known_error": "In our tests on over 100 crystals, our DFT code's and VASP's mean charges of an element differed by 0.01 e in the median, and by about 0.3 e at most, in perchlorates, where our DFT code's match a calculation with all the electrons."}, "notes": ["Sites are numbered by element in the order of the structure's list, and are given only where an element's atoms differ by 0.05 e or more.", "A Bader charge is not an oxidation state: in a salt it's usually smaller, and in an alloy it also counts how the atoms share the space.", "Our own script averages the atoms' charges, and gives any maximum of the density on a bond between two like atoms of a non-metal or metalloid to those atoms.", "The values leave out spin–orbit coupling.", "The remaining notes are on the crystal's structure and ground state.", "With spin–orbit coupling a gap in r²SCAN+U is usually too narrow, so it needn't be nearer the real one than the gap without.", "r²SCAN+U can choose the wrong magnetic order, or give one to a crystal that really has none."], "caution": "The crystal's structure or ground state is in some doubt; see the notes after the results.", "structure": {"cell": {"a": 7.641, "b": 10.099, "c": 8.22, "beta": 116.87}, "sites": [["Ba", "4e", 0, 0.0681, 0.25], ["Cd", "4e", 0, 0.4547, 0.25], ["Pu", "4c", 0.25, 0.25, 0], ["O", "4e", 0, 0.8002, 0.25], ["O", "8f", 0.0753, 0.2964, 0.1056], ["O", "8f", 0.2331, 0.0517, 0.0758]], "relaxed_in": "r²SCAN+U (U = 1 eV on Pu)", "starting_structure": "a calculated one from the Alexandria database"}, "values": {"mean_charges_e": {"Ba": 1.63, "Cd": 1.29, "Pu": 2.69, "O": -1.12}, "charges_of_unlike_sites_e": {"O1": -1.13, "O2": -1.06, "O3": -1.18}, "mean_basin_volumes_Å3": {"Ba": 26.1, "Cd": 18.8, "Pu": 13.9, "O": 16.3}}, "ground_state": {"method": "r²SCAN+U", "program": "our DFT code", "energy_above_hull_meV_per_atom": 98, "magnetic_order": "antiferromagnetic"}, "notes_on_the_results": {"notes": ["The remaining notes are on the crystal's structure and ground state.", "The ground state's moments on plutonium are the spins alone, without the orbital moments that spin–orbit coupling brings. The real moments on plutonium, and their order, may be quite different, or they may vanish.", "The ground state's band edges weren't searched for again with spin–orbit coupling, so its gap with that may be too wide."]}, "run_times": {"this_property": ["Our DFT code, r²SCAN+U single point with Bader charges (32 atoms, 90 k-points, spin-polarised): 2.1 min on 16 vCPUs (Intel Xeon)."]}}